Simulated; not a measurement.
{"formula": "Na2CaGe", "space_group": "Pmmn", "property": "effective masses", "method": {"name": "r²SCAN without spin–orbit coupling or phonons, as the bare bands' conductivity masses, averaged over each edge's carriers at 300 K", "program": "The DFT code and BoltzTraP2 26.3.1", "known_error": "In our tests against HSE06 with spin–orbit coupling, r²SCAN's mean masses were 8% off for the electrons of 12 semiconductors and 13% off for the holes of nine, which were mostly too light."}, "notes": ["A carrier's mass is the harmonic mean over directions.", "The distance to the next band is the least at one k-point, among the states within 0.1 eV of the edge.", "Coordinates of k are in the reciprocal axes of the conventional cell."], "caution": "The crystal's structure or ground state is in some doubt; see the notes after the results.", "structure": {"origin_choice": 2, "cell": {"a": 5.085, "b": 5.945, "c": 6.989}, "sites": [["Na", "4e", 0.25, 0.0054, 0.1169], ["Ca", "2a", 0.25, 0.25, 0.5497], ["Ge", "2b", 0.25, 0.75, 0.7153]], "relaxed_in": "r²SCAN", "starting_structure": "a calculated one from the Alexandria database"}, "values": {"electron_mass_mₑ": 0.12, "electron_masses_by_direction_mₑ": {"along a": 0.08, "along b": 0.093, "along c": 0.48}, "electron_density_of_states_mass_mₑ": 0.2, "effective_density_of_conduction_states_at_300_K_per_cm3": 2.3e+18, "conduction_bottom_at": "near k = (0, 0, 0.07)", "distance_to_the_next_conduction_band_eV": 0.33, "hole_mass_mₑ": 0.79, "hole_masses_by_direction_mₑ": {"along b": 0.63, "along c": 0.68, "along a": 1.3}, "hole_density_of_states_mass_mₑ": 1.3, "effective_density_of_valence_states_at_300_K_per_cm3": 3.9e+19, "valence_top_at": "near k = (0, 0.41, 0.5)", "distance_to_the_next_valence_band_eV": 0.0}, "ground_state": {"method": "r²SCAN", "program": "dft", "energy_above_hull_meV_per_atom": 69, "magnetic_order": "none"}, "notes_on_the_results": {"notes": ["The remaining notes are on the crystal's structure and ground state.", "In r²SCAN, a gap as narrow as this crystal's is often half the real one, or less."]}, "run_times": {"this_property": ["r²SCAN single point with band energies, 2 runs (8 atoms, 120 k-points): 9 s (bands at 1 k-point) and 13 s (bands at 54 k-points) on 4 vCPUs (Intel Xeon).", "r²SCAN single point with band energies, 5 runs (8 atoms, 120 k-points): from 10 s (bands at 281 k-points) to 19 s (bands at 251 k-points) on 16 vCPUs (Intel Xeon), summing to 64 s.", "BoltzTraP2, band interpolation and Boltzmann transport (8 atoms, 6 bands, 804 irreducible k-points): 36 s on 4 vCPUs (AMD EPYC).", "Together these used 21 vCPU-minutes."]}}